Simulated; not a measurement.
{"formula": "Y2CoPdO6", "space_group": "P2_1/c", "property": "magnetic ground state among collinear orders", "method": {"name": "r²SCAN+U (U = 2.3 eV on Co)", "program": "dft", "known_error": "On oxides and halides with a U in our tests, it told rightly whether a magnet has a net moment or is an antiferromagnet in 158 of 184, missed measured ordered moments by 0.3 μB on average, and gave an order to 10 of 11 that really have none. Its competing phases and elements may have used one too. Put on one zero, their energies agreed within 0.13 meV per atom in nine of ten, but about one magnetic run in fifty ended in another state."}, "notes": ["The moments are spins alone, and a site's is that within a sphere whose radius is about 0.4 of its atom's shortest bond.", "A label such as O3 counts that element's sites, in the structure's order.", "In our tests on oxides, the gap in r²SCAN with a U missed measured ones by 0.5 eV on average, and was about as often too wide as too narrow."], "caution": "Some of these results are doubtful; see the notes after them.", "structure": {"cell": {"a": 5.271, "b": 5.704, "c": 9.243, "beta": 124.73}, "sites": [["Y", "4e", 0.2263, 0.0761, 0.7499], ["Co", "2a", 0, 0, 0], ["Pd", "2d", 0.5, 0, 0.5], ["O", "4e", 0.1296, 0.1893, 0.4418], ["O", "4e", 0.2563, 0.6976, 0.4392], ["O", "4e", 0.3711, 0.0459, 0.251]], "relaxed_in": "r²SCAN+U (U = 2.3 eV on Co)", "starting_structure": "a calculated one from the Alexandria database"}, "values": {"magnetic_order": "antiferromagnetic", "kind_of_order_is_decided_in_this_method": true, "net_moment_μB_per_formula_unit": 0.0, "site_moments_μB": {"Co": [2.52, -2.52], "O3": [0.04, -0.04]}, "list_of_orders": [{"order": "the ground state's order (spins opposed in all of the Co–Co pairs at 5.27 Å, half at 5.43 Å and none at 5.70 Å)", "energy_meV_per_magnetic_atom": -1.6}, {"order": "spins opposed in all of the Co–Co pairs at 5.27 Å, half at 5.43 Å and all at 5.70 Å", "energy_meV_per_magnetic_atom": -0.8}, {"order": "spins opposed in none of the Co–Co pairs at 5.27 Å, half at 5.43 Å and all at 5.70 Å", "energy_meV_per_magnetic_atom": -0.7}, {"order": "parallel spins", "energy_meV_per_magnetic_atom": 0}]}, "ground_state": {"method": "r²SCAN+U", "program": "dft", "energy_above_hull_meV_per_atom": 21}, "notes_on_the_results": {"notes": ["By their coarse meshes of k-points, the list's energies can be several meV off.", "Spins are opposed in all of the Co–Co pairs at 5.27 Å and in half at 5.43 Å. The spins form (1 0 −1) layers 2.6 Å apart, two up and two down.", "This is the lowest state found from nine collinear starts. The list's distances and energies, per Co, are from rougher runs with fewer k-points, on the structure relaxed from parallel spins. With the full k-points, and relaxed only where that promised a gain, this state lies 1.8 meV per Co below parallel spins. Relaxing this order promised next to no gain, so its structure is the one to which the parallel start relaxed. The list leaves out further states, from +1.5 up.", "The electrons with a U may settle in several states, and this is the lowest that a search found in this cell."]}}